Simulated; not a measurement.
{"formula": "C8H5Br3FNO", "space_group": "P-1", "property": "effective masses", "method": {"name": "r²SCAN+rVV10 without spin–orbit coupling or phonons, as the bare bands' conductivity masses, averaged over each edge's carriers at 300 K", "program": "The DFT code and BoltzTraP2 26.3.1"}, "notes": ["A carrier's mass is the harmonic mean over directions.", "The distance to the next band is the least at one k-point, among the states within 0.1 eV of the edge.", "A density-of-states mass gives the effective density of states at 300 K, and can lie under the conductivity mass where a band isn't parabolic.", "Coordinates of k are in the reciprocal axes of the conventional cell.", "The remaining notes are on the crystal's structure and ground state.", "In a crystal of molecules, the gap in r²SCAN+rVV10 was typically 35 to 45% narrower than by G₀W₀ in our tests."], "structure": {"cell": {"a": 6.144, "b": 8.849, "c": 9.375, "alpha": 84.51, "beta": 91.46, "gamma": 80.8}, "sites": [["C", "2i", 0.0487, 0.0961, 0.2089], ["C", "2i", 0.0621, 0.2599, 0.3944], ["C", "2i", 0.1501, 0.2039, 0.2727], ["C", "2i", 0.1222, 0.7882, 0.5423], ["C", "2i", 0.136, 0.9529, 0.7316], ["C", "2i", 0.2223, 0.8962, 0.608], ["C", "2i", 0.3551, 0.7585, 0.3343], ["C", "2i", 0.3831, 0.6711, 0.1977], ["H", "2i", 0.1147, 0.0508, 0.1125], ["H", "2i", 0.0922, 0.6528, 0.3801], ["H", "2i", 0.2155, 1.0375, 0.7796], ["H", "2i", 0.2945, 0.2452, 0.2304], ["H", "2i", 0.3643, 0.9363, 0.5621], ["O", "2i", 0.4856, 0.8425, 0.3606], ["N", "2i", 0.1876, 0.7257, 0.4158], ["Br", "2i", 0.1089, 0.6175, 0.1221], ["Br", "2i", 0.4064, 0.5164, 0.7456], ["Br", "2i", 0.5017, 0.7993, 0.0492], ["F", "2i", 0.155, 0.3667, 0.4576]], "relaxed_in": "r²SCAN+rVV10", "starting_structure": "a measured one from the Crystallography Open Database"}, "values": {"electron_mass_mₑ": 4.9, "electron_masses_by_direction_mₑ": {"at 3° from a": 2.5, "at 16° from [01−1]": 6.0, "at 12° from [011]": 26}, "electron_density_of_states_mass_mₑ": 5.4, "effective_density_of_conduction_states_at_300_K_per_cm3": 3.2e+20, "conduction_bottom_at": "near k = (0.49, 0.22, −0.19)", "distance_to_the_next_conduction_band_eV": 0.14, "hole_mass_mₑ": 7.8, "hole_masses_by_direction_mₑ": {"at 10° from [1−10]": 3.7, "at 16° from c": 15, "at 26° from a": 24}, "hole_density_of_states_mass_mₑ": 6.4, "effective_density_of_valence_states_at_300_K_per_cm3": 4.1e+20, "valence_top_at": "zone-boundary point k = (0.5, 0, 0)", "distance_to_the_next_valence_band_eV": 0.12}, "ground_state": {"method": "r²SCAN+rVV10", "program": "dft", "energy_above_hull_meV_per_atom": 301, "magnetic_order": "none"}, "notes_on_the_results": {"notes": ["The remaining notes are on the crystal's structure and ground state.", "Its volume ends 7% smaller than in the measured structure from which it began. The calculation leaves out thermal and zero-point expansion."], "on_the_method": {"known_error": "We have no test on crystals of molecules or on bands as narrow as its electrons' and holes', whose masses depend strongly on the functional, and whose real carriers often hop as small polarons."}}, "run_times": {"this_property": ["r²SCAN+rVV10 single point with band energies, 6 runs (38 atoms, 24 k-points): from 11 s (bands at 58 k-points) to 89 s (bands at 320 k-points) on 16 vCPUs, summing to 3.7 min.", "BoltzTraP2, band interpolation and Boltzmann transport (38 atoms, 5 bands, 349 irreducible k-points): 4 s on 4 vCPUs (AMD EPYC).", "Together these used 60 vCPU-minutes."]}}